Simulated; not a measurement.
{"formula": "Y2AgCuO4", "space_group": "P-6m2", "property": "band gap under pressure", "method": {"name": "r²SCAN, from cells of slightly less and more volume with the shape and atoms relaxed, at 0 K", "program": "dft", "known_error": "In our tests of r²SCAN on nine mostly stiff crystals without moments, the gap's dE/d ln V was on average 1.0 eV from the measured one and its dE/dP 7 meV per GPa, though a soft crystal's error per GPa can be many times that."}, "notes": ["The remaining notes are on the crystal's structure and ground state.", "r²SCAN binds monovalent Cu in oxides too weakly against divalent Cu and the metal, by about 0.1 eV for each Cu atom in our test against measurement. So it makes Cu₂O unstable against CuO and Cu, though the real one is stable.", "r²SCAN puts Cu's and Ag's filled d levels too high, so such a compound's gap is typically 0.8 to 1.5 eV too narrow, and can close."], "structure": {"cell": {"a": 3.518, "c": 11.87}, "sites": [["Ag", "1a", 0, 0, 0], ["Y", "2h", "1/3", "2/3", 0.2607], ["Cu", "1f", "2/3", "1/3", 0.5], ["O", "2g", 0, 0, 0.1734], ["O", "2i", "2/3", "1/3", 0.3476]], "relaxed_in": "r²SCAN", "starting_structure": "a calculated one from the Open Quantum Materials Database"}, "values": {"gap_slope_with_pressure_meV_per_GPa": 28.9, "gap_slope_with_log_volume_eV": -3.42, "least_direct_gap_slope_with_log_volume_eV": -4.15, "hydrostatic_bulk_modulus_GPa": 118}, "ground_state": {"method": "r²SCAN", "program": "dft", "energy_above_hull_meV_per_atom": 76, "band_gap_eV": 2.36, "magnetic_order": "none"}, "notes_on_the_results": {"notes": ["With 2% less and more volume (steps of 0.02 in ln V), and the shape and atoms relaxed, the pressure changes by +2.46 and −2.27 GPa, which is a bulk modulus of 118 GPa. Each 1% of volume changes a by 0.41% and c by 0.17%.", "The r²SCAN gap changes by +68 meV when squeezed and by −69 meV when stretched, so dE/d ln V is −3.42 eV and dE/dP is 28.9 meV per GPa.", "The least direct gap changes by +83 meV when squeezed and by −83 meV when stretched, so its dE/d ln V is −4.15 eV and its dE/dP is 35.1 meV per GPa."]}, "run_times": {"this_property": ["r²SCAN relaxation in a fixed cell, 5 runs (8 atoms, 484 k-points): from 16 s (1 step) to 29 s (4 steps) on 4 vCPUs (AMD EPYC), summing to 1.9 min.", "r²SCAN single point with band energies, 3 runs (8 atoms, 98 k-points): from 8 s to 12 s (both of those: bands at 40 k-points) on 4 vCPUs (AMD EPYC), summing to 30 s.", "Together these used 9.6 vCPU-minutes."]}}